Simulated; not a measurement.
{"formula": "K3Ba2PaO6", "space_group": "C2/m", "property": "relaxed structure and formation energy", "method": {"name": "r²SCAN", "program": "dft", "known_error": "On compounds of Pa to Cm in our tests, with or without rVV10, it missed over 50 measured formation enthalpies by 0.07 to 0.08 eV per atom and 147 volumes by 2.2% on average. Its competing phases and elements may have used any of our builds. Put on one zero, their energies agreed within 0.13 meV per atom in nine of ten, but about one magnetic run in fifty ended in another state."}, "notes": ["A learned potential took the relaxation's first steps, and DFT finished it. No distortion of lower symmetry was looked for, except any that an order of spins or orbitals brings, so the crystal may be unstable against one.", "The values with spin–orbit coupling rest on a further run, with no atom moved. All the others leave it out. With Pa to Cm we haven't tested the coupling's effect on the formation energy against measurement, and it can differ much between functionals and between programs.", "The hull is built from a list of measured and predicted phases of these elements, in the same method. Most of those were relaxed by a learned potential and then loosely by DFT, which in a few left the potential's cell as it was.", "In our tests the cohesive energies of Th to Cm missed by up to 1 eV per atom.", "A label such as K1 counts that element's sites, in the structure's order.", "The formation energy is relative to bcc K, bcc Ba, tetragonal Pa and O₂ molecules.", "Our list of phases has no other structure of this formula, so none was compared.", "Few compounds of Pa have been made, so a missing competing phase is likelier than usual.", "Protactinium has no stable isotope, so this crystal is radioactive.", "Where empty 5f levels set the gap, that in r²SCAN can be far narrower than a hybrid functional's, and we haven't tested it against measurement.", "With spin–orbit coupling a gap in r²SCAN is usually too narrow, so it needn't be nearer the real one than the gap without."], "structure": {"cell": {"a": 6.607, "b": 11.47, "c": 6.577, "beta": 109.8}, "sites": [["K", "2a", 0, 0, 0], ["K", "4g", 0, 0.3404, 0], ["Ba", "4h", 0, 0.1672, 0.5], ["Pa", "2d", 0, 0.5, 0.5], ["O", "4i", 0.285, 0, 0.694], ["O", "8j", 0.2055, 0.3606, 0.699]], "relaxed_in": "r²SCAN", "before_relaxation": {"source": "a calculated one from the Alexandria database", "space_group": "C2/m", "cell": {"a": 6.664, "b": 11.582, "c": 6.684, "beta": 109.56}, "sites": [["K", "2a", 0, 0, 0], ["K", "4g", 0, 0.3431, 0], ["Ba", "4h", 0, 0.1673, 0.5], ["Pa", "2d", 0, 0.5, 0.5], ["O", "4i", 0.2856, 0, 0.6929], ["O", "8j", 0.204, 0.3616, 0.6976]]}}, "values": {"formation_energy_eV_per_atom": -2.755, "energy_above_hull_meV_per_atom": 0, "cohesive_energy_eV_per_atom": 5.26, "band_gap_eV": 3.75, "gap_is_direct": false, "least_direct_gap_eV": 3.79, "density_g_per_cm3": 5.09, "volume_Å3_per_atom": 19.54, "magnetic_order": "none", "formation_energy_with_spin_orbit_eV_per_atom": -2.765, "band_gap_with_spin_orbit_eV": 3.55, "least_direct_gap_with_spin_orbit_eV": 3.59, "dimensions_of_bonding": 3, "is_polar": false, "nearest_neighbours_Å": {"Pa–O": 2.21, "Ba–O": 2.69, "K–O": 2.74}, "neighbours": {"K1": "6 O (4 at 2.77 and 2 at 3.19 Å) [KO₆ octahedron, uneven bonds, angles 71 to 109°]", "K2": "6 O (2 at 2.74, 2 at 2.76 and 2 at 3.23 Å) [KO₆ octahedron, uneven bonds, angles 71 to 102°]", "Ba": "6 O (2 at 2.69, 2 at 2.70 and 2 at 2.71 Å)", "Pa": "6 O (2 at 2.21 and 4 at 2.22 Å) [PaO₆ octahedron]", "O1": "1 Pa at 2.21 Å, 2 Ba at 2.69 Å and 3 K (2 at 2.74 and 1 at 3.19 Å)", "O2": "1 Pa at 2.22 Å, 2 Ba at 2.70 and 2.71 Å and 3 K (1 at 2.76, 1 at 2.77 and 1 at 3.23 Å)"}, "shortest_distances_of_other_pairs_Å": {"K–K": 3.66, "K–Pa": 3.76, "K–Ba": 3.79, "Ba–Ba": 3.81, "Ba–Pa": 3.82}, "lowest_mixture_of_other_formulas": [{"formula": "K3PaO4", "space_group": "P2/c", "share_of_atoms": 0.667, "formation_energy_eV_per_atom": -2.691, "structure_is_by_analogy": true}, {"formula": "BaO", "space_group": "Fm-3m", "share_of_atoms": 0.333, "formation_energy_eV_per_atom": -2.759, "structure_is_from": "the Materials Project"}], "energy_above_that_mixture_meV_per_atom": -41}, "notes_on_the_results": {"notes": ["Through its 6 O, Ba shares edges with 3 Ba and 3 Pa. Through its 6 O, Pa shares edges with 6 Ba. That count leaves out K.", "The relaxed crystal is itself among the listed phases, one from Alexandria.", "No moments survive from a start with parallel spins.", "The band gap is indirect, from the zone-boundary point k = (0.5, 0.5, −0.5) to a point near k = (0.66, 0, −0.38). The least direct gap lies at the zone-boundary point k = (0.5, 0.5, −0.5). Here k is in the reciprocal axes of the conventional cell."]}, "run_times": {"relaxation_and_ground_state": ["The learned potential PET-MAD, first guess at the structure, which DFT may not use (12 atoms): 11 s on 4 vCPUs (AMD EPYC).", "r²SCAN single point, 3 runs (12 atoms): from 10 s (3×3×3 k-mesh) to 31 s (192 k-points) on 4 vCPUs (Intel Xeon), summing to 63 s.", "r²SCAN relaxation (12 atoms, 36 k-points, 5 steps): 23 s on 4 vCPUs (Intel Xeon).", "r²SCAN single point with band energies (12 atoms, 36 k-points, bands at 98 k-points): 9 s on 16 vCPUs (Intel Xeon).", "r²SCAN single point with band energies, 2 runs (12 atoms, 36 k-points): 21 s (bands at 30 k-points) and 24 s (bands at 39 k-points) on 4 vCPUs (Intel Xeon).", "r²SCAN+SOC single point with band energies, 2 runs (12 atoms, 3×3×3 k-mesh): 12 s (with a search for the band edges over many further k-points) and 16 s (bands at 11 k-points) on 16 vCPUs (Intel Xeon).", "Together these used 19 vCPU-minutes."]}}